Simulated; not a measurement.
{"material": "amorphous Al₀.₆Si₀.₄O₀.₃₈N₀.₈₈ on 4H-SiC", "family": "amorphous insulators on GaN and silicon carbide", "design": {"channel": "4H-SiC", "host": "Al", "guest": "Si", "share": 0.4, "nitrogen": 0.7}, "what": "one periodic stack of amorphous Al₀.₆Si₀.₄O₀.₃₈N₀.₈₈ and 4H-SiC(0001), with two interfaces", "formula": "Al33C120H24N55O23Si142", "method": "Quenched from the melt with the learned potential PET-MAD, and partly relaxed in r²SCAN with the channel's inner planes held. The barriers use this stack's line-up, HSE06 edges for the channel, and dielectric-dependent PBE0 edges for the vibrating glass. The channel is two mirrored halves, whose backs are capped with hydrogen and face each other across a gap.", "check_against_measurements": {"summary": "Barriers for holes were compared with 18 photoemission values from three groups, mostly of simple oxides on GaN. A change of insulator within one group's values was 0.63 eV off, against 1.03 eV for predicting no change, but among the metal oxides alone it was hardly better than predicting no change. Barriers for electrons failed the same check (1.6 eV off, no better than no change), and oxynitrides, the interface's own dipole and the other properties are unchecked.", "properties": {"barrier for holes": {"bar": "missed, with an error in a change of 0.63 eV, where 0.5 was allowed and predicting no change gives 1.03", "least_change_taken_as_resolved": "0.65 eV"}}, "failed": {"barrier for electrons": "an error in a change of 1.63 eV, against a bar of 0.50 and 1.60 for predicting no change"}}, "known_limit": "Against 12 measured cases on GaN and SiC, ten of this method's conduction edges were within about 0.8 eV, as often high as low. MgO's was about 3 eV too low, and that of an oxide of Al and Ti 1.5 eV too high. So a change in the barrier for electrons between insulators was no better than predicting none.", "caveats": ["By our own rule, a cell is partly crystallised if its cations' strongest Bragg peak is over half a perfect crystal's. Glassy ones have 0.15 to 0.4 of it, and some lie between.", "The hybrid's gaps of these glasses can miss those of real films by about 2 eV either way. Silica's is 9.9 eV against a measured 8.9 (Afanas'ev and Stesmans, 2000), and MgO's barriers on GaN are 2.3 eV for holes and 0.1 for electrons, against a measured 1.2 and 2.8 (Supardan and colleagues, 2019)."], "quench_ps": 13.8, "partly_crystallised": false, "strongest_bragg_peak_of_the_cations": 0.321, "barriers_ev": {"electrons": 1.608, "holes": 0.225}, "r2scan_gap_at_one_k_point_ev": 1.216, "largest_force_left_ev_angstrom": 0.09, "structure_from_learned_potential": {"lattice_angstrom": [[9.228, 5.328, 0.0], [-9.228, 5.328, 0.0], [0.0, 0.0, 44.996]], "sites_fractional": [["Si", 0.9973, 0.4991, 0.6069], ["Si", 0.1753, 0.8438, 0.6112], ["Si", 0.9987, 0.0055, 0.61], ["Si", 0.1631, 0.3377, 0.6093], ["Si", 0.3331, 0.6739, 0.6015], ["Si", 0.3292, 0.1733, 0.6096], ["Si", 0.5034, 0.5101, 0.6137], ["Si", 0.6652, 0.8406, 0.6111], ["Si", 0.4985, 0.0093, 0.6113], ["Si", 0.6653, 0.3406, 0.6087], ["Si", 0.8453, 0.6783, 0.6102], ["Si", 0.8289, 0.1696, 0.6077], ["C", 0.1645, 0.6701, 0.5946], ["C", 0.3352, 0.0088, 0.5958], ["C", 0.1637, 0.1722, 0.5948], ["C", 0.3351, 0.5055, 0.597], ["C", 0.4997, 0.8405, 0.5951], ["C", 0.4976, 0.3415, 0.5968], ["C", 0.6699, 0.6733, 0.5979], ["C", 0.831, 0.0026, 0.5955], ["C", 0.6634, 0.1718, 0.5944], ["C", 0.8343, 0.5068, 0.5943], ["C", 0.0067, 0.8425, 0.5957], ["C", 0.9986, 0.3346, 0.594], ["Si", 0.1656, 0.6674, 0.5522], ["Si", 0.3338, 0.0021, 0.5537], ["Si", 0.1654, 0.1668, 0.5532], ["Si", 0.3342, 0.5, 0.553], ["Si", 0.5008, 0.8354, 0.5526], ["Si", 0.4998, 0.3351, 0.554], ["Si", 0.6676, 0.6675, 0.5544], ["Si", 0.8331, 1.0, 0.5534], ["Si", 0.6654, 0.1675, 0.5531], ["Si", 0.8331, 0.5012, 0.5529], ["Si", 0.0013, 0.8351, 0.5537], ["Si", 0.9993, 0.3326, 0.5526], ["C", 0.1667, 0.5, 0.5392], ["C", 0.3333, 0.8333, 0.5392], ["C", 0.1667, 1.0, 0.5392], ["C", 0.3333, 0.3333, 0.5392], ["C", 0.5, 0.6667, 0.5392], ["C", 0.5, 0.1667, 0.5392], ["C", 0.6667, 0.5, 0.5392], ["C", 0.8333, 0.8333, 0.5392], ["C", 0.6667, 1.0, 0.5392], ["C", 0.8333, 0.3333, 0.5392], ["C", 0.0, 0.6667, 0.5392], ["C", 0.0, 0.1667, 0.5392], ["Si", 0.1667, 0.5, 0.4971], ["Si", 0.3333, 0.8333, 0.4971], ["Si", 0.1667, 1.0, 0.4971], ["Si", 0.3333, 0.3333, 0.4971], ["Si", 0.5, 0.6667, 0.4971], ["Si", 0.5, 0.1667, 0.4971], ["Si", 0.6667, 0.5, 0.4971], ["Si", 0.8333, 0.8333, 0.4971], ["Si", 0.6667, 1.0, 0.4971], ["Si", 0.8333, 0.3333, 0.4971], ["Si", 0.0, 0.6667, 0.4971], ["Si", 0.0, 0.1667, 0.4971], ["C", 0.1667, 0.6667, 0.4831], ["C", 0.3333, 0.0, 0.4831], ["C", 0.1667, 0.1667, 0.4831], ["C", 0.3333, 0.5, 0.4831], ["C", 0.5, 0.8333, 0.4831], ["C", 0.5, 0.3333, 0.4831], ["C", 0.6667, 0.6667, 0.4831], ["C", 0.8333, 0.0, 0.4831], ["C", 0.6667, 0.1667, 0.4831], ["C", 0.8333, 0.5, 0.4831], ["C", 0.0, 0.8333, 0.4831], ["C", 0.0, 0.3333, 0.4831], ["Si", 0.1667, 0.6667, 0.4412], ["Si", 0.3333, 0.0, 0.4412], ["Si", 0.1667, 0.1667, 0.4412], ["Si", 0.3333, 0.5, 0.4412], ["Si", 0.5, 0.8333, 0.4412], ["Si", 0.5, 0.3333, 0.4412], ["Si", 0.6667, 0.6667, 0.4412], ["Si", 0.8333, 0.0, 0.4412], ["Si", 0.6667, 0.1667, 0.4412], ["Si", 0.8333, 0.5, 0.4412], ["Si", 0.0, 0.8333, 0.4412], ["Si", 0.0, 0.3333, 0.4412], ["C", 1.0, 0.5, 0.4273], ["C", 0.1667, 0.8333, 0.4273], ["C", 0.0, 0.0, 0.4273], ["C", 0.1667, 0.3333, 0.4273], ["C", 0.3333, 0.6667, 0.4273], ["C", 0.3333, 0.1667, 0.4273], ["C", 0.5, 0.5, 0.4273], ["C", 0.6667, 0.8333, 0.4273], ["C", 0.5, 1.0, 0.4273], ["C", 0.6667, 0.3333, 0.4273], ["C", 0.8333, 0.6667, 0.4273], ["C", 0.8333, 0.1667, 0.4273], ["Si", 1.0, 0.5, 0.3852], ["Si", 0.1667, 0.8333, 0.3852], ["Si", 0.0, 0.0, 0.3852], ["Si", 0.1667, 0.3333, 0.3852], ["Si", 0.3333, 0.6667, 0.3852], ["Si", 0.3333, 0.1667, 0.3852], ["Si", 0.5, 0.5, 0.3852], ["Si", 0.6667, 0.8333, 0.3852], ["Si", 0.5, 1.0, 0.3852], ["Si", 0.6667, 0.3333, 0.3852], ["Si", 0.8333, 0.6667, 0.3852], ["Si", 0.8333, 0.1667, 0.3852], ["C", 0.1667, 0.6667, 0.3712], ["C", 0.3333, 0.0, 0.3712], ["C", 0.1667, 0.1667, 0.3712], ["C", 0.3333, 0.5, 0.3712], ["C", 0.5, 0.8333, 0.3712], ["C", 0.5, 0.3333, 0.3712], ["C", 0.6667, 0.6667, 0.3712], ["C", 0.8333, 0.0, 0.3712], ["C", 0.6667, 0.1667, 0.3712], ["C", 0.8333, 0.5, 0.3712], ["C", 0.0, 0.8333, 0.3712], ["C", 0.0, 0.3333, 0.3712], ["H", 0.1667, 0.6667, 0.3474], ["H", 0.3333, 0.0, 0.3474], ["H", 0.1667, 0.1667, 0.3474], ["H", 0.3333, 0.5, 0.3474], ["H", 0.5, 0.8333, 0.3474], ["H", 0.5, 0.3333, 0.3474], ["H", 0.6667, 0.6667, 0.3474], ["H", 0.8333, 0.0, 0.3474], ["H", 0.6667, 0.1667, 0.3474], ["H", 0.8333, 0.5, 0.3474], ["H", 0.0, 0.8333, 0.3474], ["H", 0.0, 0.3333, 0.3474], ["Si", 0.0049, 0.5009, 0.9995], ["Si", 0.1652, 0.8323, 0.9991], ["Si", 0.0014, 0.9983, 0.001], ["Si", 0.1714, 0.3338, 0.001], ["Si", 0.3377, 0.6696, 0.9992], ["Si", 0.3361, 0.1668, 0.0004], ["Si", 0.4987, 0.4945, 0.0001], ["Si", 0.6684, 0.8311, 0.0004], ["Si", 0.5013, 0.0001, 0.0001], ["Si", 0.6743, 0.3391, 0.0005], ["Si", 0.8363, 0.6675, 0.9984], ["Si", 0.8379, 0.1674, 0.9989], ["C", 0.1687, 0.667, 0.0132], ["C", 0.3329, 0.9978, 0.0135], ["C", 0.1684, 0.1661, 0.0146], ["C", 0.3356, 0.5019, 0.0143], ["C", 0.503, 0.8342, 0.0141], ["C", 0.5037, 0.3321, 0.0147], ["C", 0.6687, 0.6639, 0.0132], ["C", 0.8348, 0.0011, 0.0138], ["C", 0.6705, 0.1675, 0.0132], ["C", 0.8407, 0.5051, 0.0138], ["C", 0.0008, 0.8316, 0.0139], ["C", 0.0021, 0.3337, 0.0131], ["Si", 0.1668, 0.6667, 0.0557], ["Si", 0.333, 0.9994, 0.0558], ["Si", 0.1671, 0.1667, 0.0562], ["Si", 0.3339, 0.5006, 0.056], ["Si", 0.5003, 0.8333, 0.056], ["Si", 0.5005, 0.3331, 0.0561], ["Si", 0.6672, 0.6659, 0.0556], ["Si", 0.8333, 0.0006, 0.056], ["Si", 0.6673, 0.1665, 0.0557], ["Si", 0.835, 0.5016, 0.0559], ["Si", 0.0, 0.8325, 0.0559], ["Si", 0.0, 0.3335, 0.0559], ["C", 0.1667, 0.5, 0.0698], ["C", 0.3333, 0.8333, 0.0698], ["C", 0.1667, 1.0, 0.0698], ["C", 0.3333, 0.3333, 0.0698], ["C", 0.5, 0.6667, 0.0698], ["C", 0.5, 0.1667, 0.0698], ["C", 0.6667, 0.5, 0.0698], ["C", 0.8333, 0.8333, 0.0698], ["C", 0.6667, 1.0, 0.0698], ["C", 0.8333, 0.3333, 0.0698], ["C", 0.0, 0.6667, 0.0698], ["C", 0.0, 0.1667, 0.0698], ["Si", 0.1667, 0.5, 0.1119], ["Si", 0.3333, 0.8333, 0.1119], ["Si", 0.1667, 1.0, 0.1119], ["Si", 0.3333, 0.3333, 0.1119], ["Si", 0.5, 0.6667, 0.1119], ["Si", 0.5, 0.1667, 0.1119], ["Si", 0.6667, 0.5, 0.1119], ["Si", 0.8333, 0.8333, 0.1119], ["Si", 0.6667, 1.0, 0.1119], ["Si", 0.8333, 0.3333, 0.1119], ["Si", 0.0, 0.6667, 0.1119], ["Si", 0.0, 0.1667, 0.1119], ["C", 0.1667, 0.6667, 0.1259], ["C", 0.3333, 0.0, 0.1259], ["C", 0.1667, 0.1667, 0.1259], ["C", 0.3333, 0.5, 0.1259], ["C", 0.5, 0.8333, 0.1259], ["C", 0.5, 0.3333, 0.1259], ["C", 0.6667, 0.6667, 0.1259], ["C", 0.8333, 0.0, 0.1259], ["C", 0.6667, 0.1667, 0.1259], ["C", 0.8333, 0.5, 0.1259], ["C", 0.0, 0.8333, 0.1259], ["C", 0.0, 0.3333, 0.1259], ["Si", 0.1667, 0.6667, 0.1679], ["Si", 0.3333, 0.0, 0.1679], ["Si", 0.1667, 0.1667, 0.1679], ["Si", 0.3333, 0.5, 0.1679], ["Si", 0.5, 0.8333, 0.1679], ["Si", 0.5, 0.3333, 0.1679], ["Si", 0.6667, 0.6667, 0.1679], ["Si", 0.8333, 0.0, 0.1679], ["Si", 0.6667, 0.1667, 0.1679], ["Si", 0.8333, 0.5, 0.1679], ["Si", 0.0, 0.8333, 0.1679], ["Si", 0.0, 0.3333, 0.1679], ["C", 1.0, 0.5, 0.1817], ["C", 0.1667, 0.8333, 0.1817], ["C", 0.0, 0.0, 0.1817], ["C", 0.1667, 0.3333, 0.1817], ["C", 0.3333, 0.6667, 0.1817], ["C", 0.3333, 0.1667, 0.1817], ["C", 0.5, 0.5, 0.1817], ["C", 0.6667, 0.8333, 0.1817], ["C", 0.5, 1.0, 0.1817], ["C", 0.6667, 0.3333, 0.1817], ["C", 0.8333, 0.6667, 0.1817], ["C", 0.8333, 0.1667, 0.1817], ["Si", 1.0, 0.5, 0.2238], ["Si", 0.1667, 0.8333, 0.2238], ["Si", 0.0, 0.0, 0.2238], ["Si", 0.1667, 0.3333, 0.2238], ["Si", 0.3333, 0.6667, 0.2238], ["Si", 0.3333, 0.1667, 0.2238], ["Si", 0.5, 0.5, 0.2238], ["Si", 0.6667, 0.8333, 0.2238], ["Si", 0.5, 1.0, 0.2238], ["Si", 0.6667, 0.3333, 0.2238], ["Si", 0.8333, 0.6667, 0.2238], ["Si", 0.8333, 0.1667, 0.2238], ["C", 0.1667, 0.6667, 0.2378], ["C", 0.3333, 0.0, 0.2378], ["C", 0.1667, 0.1667, 0.2378], ["C", 0.3333, 0.5, 0.2378], ["C", 0.5, 0.8333, 0.2378], ["C", 0.5, 0.3333, 0.2378], ["C", 0.6667, 0.6667, 0.2378], ["C", 0.8333, 0.0, 0.2378], ["C", 0.6667, 0.1667, 0.2378], ["C", 0.8333, 0.5, 0.2378], ["C", 0.0, 0.8333, 0.2378], ["C", 0.0, 0.3333, 0.2378], ["H", 0.1667, 0.6667, 0.2616], ["H", 0.3333, 0.0, 0.2616], ["H", 0.1667, 0.1667, 0.2616], ["H", 0.3333, 0.5, 0.2616], ["H", 0.5, 0.8333, 0.2616], ["H", 0.5, 0.3333, 0.2616], ["H", 0.6667, 0.6667, 0.2616], ["H", 0.8333, 0.0, 0.2616], ["H", 0.6667, 0.1667, 0.2616], ["H", 0.8333, 0.5, 0.2616], ["H", 0.0, 0.8333, 0.2616], ["H", 0.0, 0.3333, 0.2616], ["O", 0.0651, 0.5454, 0.8597], ["N", 0.3372, 0.693, 0.9612], ["N", 0.02, 0.6354, 0.8028], ["N", 0.7669, 0.2662, 0.864], ["N", 0.3659, 0.0606, 0.7045], ["N", 0.8713, 0.6888, 0.6494], ["N", 0.5451, 0.3507, 0.8712], ["Al", 0.7927, 0.1806, 0.7198], ["Al", 0.8163, 0.984, 0.941], ["N", 0.344, 0.3259, 0.813], ["Al", 0.4889, 0.4956, 0.8802], ["O", 0.9173, 0.9414, 0.9166], ["Al", 0.3467, 0.9278, 0.6757], ["O", 0.2355, 0.0322, 0.8102], ["N", 0.4234, 0.6711, 0.7621], ["N", 0.8105, 0.1743, 0.6457], ["Al", 0.3092, 0.3074, 0.7724], ["Si", 0.8142, 0.3305, 0.6582], ["Si", 0.1826, 0.2871, 0.8885], ["Si", 0.2057, 0.8429, 0.8883], ["Al", 0.0599, 0.4017, 0.6727], ["Al", 0.9076, 0.1369, 0.7809], ["Al", 0.4328, 0.8623, 0.8407], ["Al", 0.6963, 0.7477, 0.8324], ["N", 0.6501, 0.8426, 0.8002], ["Si", 0.8512, 0.6051, 0.8134], ["O", 0.1024, 0.8605, 0.7628], ["Si", 0.6892, 0.1762, 0.8319], ["O", 0.7124, 0.4993, 0.702], ["O", 0.1898, 0.1429, 0.752], ["N", 0.6802, 0.3586, 0.6467], ["O", 0.0532, 0.633, 0.6979], ["N", 0.5445, 0.1957, 0.8173], ["N", 0.5145, 0.5276, 0.6534], ["Al", 0.9475, 0.6086, 0.8789], ["Si", 0.1985, 0.6426, 0.7126], ["Al", 0.3496, 0.4911, 0.8302], ["Si", 0.835, 0.4991, 0.9445], ["Al", 0.6609, 0.1798, 0.9465], ["N", 0.0272, 0.803, 0.8919], ["N", 0.191, 0.8312, 0.6481], ["N", 0.8342, 0.6587, 0.9572], ["Si", 0.7618, 0.8026, 0.7786], ["N", 0.1595, 0.8273, 0.9588], ["N", 0.6799, 0.6911, 0.7507], ["Al", 0.6934, 0.2846, 0.7823], ["Al", 0.4993, 0.1525, 0.7313], ["N", 0.327, 0.3038, 0.9109], ["Al", 0.0335, 0.6689, 0.6613], ["N", 0.7717, 0.865, 0.8642], ["N", 0.0071, 0.0167, 0.649], ["N", 0.9399, 0.2067, 0.7428], ["O", 0.4638, 0.7549, 0.8682], ["Al", 0.9908, 0.8429, 0.9371], ["Si", 0.3969, 0.0572, 0.7989], ["Al", 0.6864, 0.5179, 0.6645], ["N", 0.2533, 0.5877, 0.8121], ["N", 0.7806, 0.7806, 0.6936], ["N", 0.4844, 0.4782, 0.9623], ["N", 0.3151, 0.004, 0.9042], ["Si", 0.5081, 0.5941, 0.7421], ["N", 0.5028, 0.0072, 0.9611], ["N", 0.5996, 0.199, 0.9101], ["Si", 0.1849, 0.6791, 0.9456], ["Si", 0.028, 0.3214, 0.9449], ["N", 0.163, 0.3343, 0.6481], ["Al", 0.4197, 0.1982, 0.897], ["N", 0.5801, 0.6486, 0.9067], ["N", 0.6903, 0.2616, 0.741], ["Si", 0.9311, 0.8661, 0.6731], ["Si", 0.3326, 0.3237, 0.9484], ["N", 0.6545, 0.8602, 0.6485], ["Al", 0.6583, 0.0919, 0.8869], ["O", 0.2039, 0.3995, 0.7644], ["Si", 0.2447, 0.5672, 0.7731], ["Al", 0.1195, 0.304, 0.7281], ["Al", 0.9598, 0.9414, 0.8785], ["O", 0.4824, 0.6, 0.7055], ["N", 0.1634, 0.635, 0.7512], ["N", 0.017, 0.5027, 0.957], ["N", 0.6648, 0.8237, 0.962], ["O", 0.9799, 0.9739, 0.9653], ["O", 0.6756, 0.0309, 0.6975], ["Al", 0.5415, 0.3809, 0.828], ["Al", 0.7951, 0.6705, 0.7239], ["O", 0.3039, 0.1778, 0.6456], ["Si", 0.139, 0.643, 0.829], ["N", 0.6485, 0.9452, 0.9117], ["N", 0.7862, 0.1928, 0.8007], ["O", 0.7101, 0.4495, 0.8011], ["N", 0.7079, 0.3528, 0.9634], ["Al", 0.6073, 0.7184, 0.6764], ["N", 0.4203, 0.904, 0.7994], ["N", 0.248, 0.7989, 0.8524], ["O", 0.0593, 0.9217, 0.698], ["N", 0.2105, 0.7006, 0.9087], ["O", 0.0502, 0.1257, 0.8024], ["N", 0.2097, 0.2372, 0.697], ["O", 0.8924, 0.957, 0.7664], ["O", 0.8346, 0.5808, 0.849], ["N", 0.1939, 0.479, 0.7027], ["Al", 0.5138, 0.8461, 0.9447], ["N", 0.8737, 0.3388, 0.6934], ["N", 0.8252, 0.4858, 0.9073], ["O", 0.4449, 0.4229, 0.7482], ["N", 0.5052, 0.007, 0.649], ["N", 0.8328, 0.7496, 0.8062], ["N", 0.8874, 0.5956, 0.7465], ["O", 0.0549, 0.2998, 0.91], ["Al", 0.209, 0.0731, 0.7149], ["Si", 0.6958, 0.3456, 0.886], ["Al", 0.6323, 0.6409, 0.9444], ["Al", 0.3382, 0.4449, 0.6829], ["Al", 0.0754, 0.9963, 0.7778], ["Si", 0.6615, 0.0166, 0.6617], ["O", 0.4229, 0.1306, 0.7665], ["N", 0.1743, 0.3297, 0.9626], ["Al", 0.8213, 0.4404, 0.7215], ["Si", 0.4989, 0.8161, 0.7849], ["O", 0.3357, 0.7793, 0.6977], ["Si", 0.0441, 0.6878, 0.7644], ["Si", 0.628, 0.8038, 0.8874], ["O", 0.5941, 0.0157, 0.8507], ["N", 0.3319, 0.1695, 0.9624], ["N", 0.5438, 0.5647, 0.8395], ["N", 0.852, 0.1746, 0.9574], ["Al", 0.2568, 0.6154, 0.8783], ["Al", 0.3317, 0.0094, 0.9451], ["N", 0.1157, 0.1322, 0.8672], ["Al", 0.186, 0.1581, 0.8286], ["N", 0.9872, 0.4837, 0.6452], ["N", 0.2812, 0.4542, 0.8702], ["Si", 0.1613, 0.1777, 0.661]]}, "structure_after_r2scan": {"lattice_angstrom": [[9.228, 5.328, 0.0], [-9.228, 5.328, 0.0], [0.0, 0.0, 44.996]], "sites_fractional": [["Si", 0.9954, 0.495, 0.6069], ["Si", 0.1743, 0.8398, 0.6109], ["Si", 0.9968, 0.0015, 0.6098], ["Si", 0.1613, 0.334, 0.6094], ["Si", 0.3313, 0.6711, 0.6017], ["Si", 0.3274, 0.1696, 0.6094], ["Si", 0.5013, 0.5066, 0.6135], ["Si", 0.663, 0.8364, 0.6109], ["Si", 0.4969, 0.0059, 0.6109], ["Si", 0.6637, 0.3375, 0.6089], ["Si", 0.8445, 0.6748, 0.6101], ["Si", 0.8268, 0.166, 0.6077], ["C", 0.1627, 0.6666, 0.5943], ["C", 0.3338, 0.0061, 0.5956], ["C", 0.1624, 0.1691, 0.5947], ["C", 0.3332, 0.5027, 0.5969], ["C", 0.4982, 0.8373, 0.5948], ["C", 0.496, 0.3381, 0.5967], ["C", 0.6689, 0.6701, 0.5978], ["C", 0.8296, 0.9996, 0.5954], ["C", 0.6623, 0.1694, 0.5943], ["C", 0.8329, 0.5038, 0.5943], ["C", 0.0053, 0.8395, 0.5955], ["C", 0.9971, 0.3312, 0.594], ["Si", 0.1653, 0.6667, 0.5522], ["Si", 0.3335, 0.0015, 0.5537], ["Si", 0.165, 0.1662, 0.5532], ["Si", 0.3338, 0.4998, 0.5531], ["Si", 0.5003, 0.8347, 0.5526], ["Si", 0.4996, 0.3344, 0.554], ["Si", 0.6675, 0.6669, 0.5545], ["Si", 0.8328, 0.9994, 0.5535], ["Si", 0.6651, 0.1671, 0.5531], ["Si", 0.833, 0.5007, 0.553], ["Si", 0.0012, 0.8348, 0.5537], ["Si", 0.9989, 0.3319, 0.5527], ["C", 0.1667, 0.5, 0.5392], ["C", 0.3333, 0.8333, 0.5392], ["C", 0.1667, 1.0, 0.5392], ["C", 0.3333, 0.3333, 0.5392], ["C", 0.5, 0.6667, 0.5392], ["C", 0.5, 0.1667, 0.5392], ["C", 0.6667, 0.5, 0.5392], ["C", 0.8333, 0.8333, 0.5392], ["C", 0.6667, 1.0, 0.5392], ["C", 0.8333, 0.3333, 0.5392], ["C", 0.0, 0.6667, 0.5392], ["C", 0.0, 0.1667, 0.5392], ["Si", 0.1667, 0.5, 0.4971], ["Si", 0.3333, 0.8333, 0.4971], ["Si", 0.1667, 1.0, 0.4971], ["Si", 0.3333, 0.3333, 0.4971], ["Si", 0.5, 0.6667, 0.4971], ["Si", 0.5, 0.1667, 0.4971], ["Si", 0.6667, 0.5, 0.4971], ["Si", 0.8333, 0.8333, 0.4971], ["Si", 0.6667, 1.0, 0.4971], ["Si", 0.8333, 0.3333, 0.4971], ["Si", 0.0, 0.6667, 0.4971], ["Si", 0.0, 0.1667, 0.4971], ["C", 0.1667, 0.6667, 0.4831], ["C", 0.3333, 0.0, 0.4831], ["C", 0.1667, 0.1667, 0.4831], ["C", 0.3333, 0.5, 0.4831], ["C", 0.5, 0.8333, 0.4831], ["C", 0.5, 0.3333, 0.4831], ["C", 0.6667, 0.6667, 0.4831], ["C", 0.8333, 0.0, 0.4831], ["C", 0.6667, 0.1667, 0.4831], ["C", 0.8333, 0.5, 0.4831], ["C", 0.0, 0.8333, 0.4831], ["C", 0.0, 0.3333, 0.4831], ["Si", 0.1667, 0.6667, 0.4412], ["Si", 0.3333, 0.0, 0.4412], ["Si", 0.1667, 0.1667, 0.4412], ["Si", 0.3333, 0.5, 0.4412], ["Si", 0.5, 0.8333, 0.4412], ["Si", 0.5, 0.3333, 0.4412], ["Si", 0.6667, 0.6667, 0.4412], ["Si", 0.8333, 0.0, 0.4412], ["Si", 0.6667, 0.1667, 0.4412], ["Si", 0.8333, 0.5, 0.4412], ["Si", 0.0, 0.8333, 0.4412], ["Si", 0.0, 0.3333, 0.4412], ["C", 1.0, 0.5, 0.4273], ["C", 0.1667, 0.8333, 0.4273], ["C", 0.0, 0.0, 0.4273], ["C", 0.1667, 0.3333, 0.4273], ["C", 0.3333, 0.6667, 0.4273], ["C", 0.3333, 0.1667, 0.4273], ["C", 0.5, 0.5, 0.4273], ["C", 0.6667, 0.8333, 0.4273], ["C", 0.5, 1.0, 0.4273], ["C", 0.6667, 0.3333, 0.4273], ["C", 0.8333, 0.6667, 0.4273], ["C", 0.8333, 0.1667, 0.4273], ["Si", 1.0, 0.5, 0.3852], ["Si", 0.1667, 0.8333, 0.3852], ["Si", 0.0, 0.0, 0.3852], ["Si", 0.1667, 0.3333, 0.3852], ["Si", 0.3333, 0.6667, 0.3852], ["Si", 0.3333, 0.1667, 0.3852], ["Si", 0.5, 0.5, 0.3852], ["Si", 0.6667, 0.8333, 0.3852], ["Si", 0.5, 1.0, 0.3852], ["Si", 0.6667, 0.3333, 0.3852], ["Si", 0.8333, 0.6667, 0.3852], ["Si", 0.8333, 0.1667, 0.3852], ["C", 0.1667, 0.6667, 0.3712], ["C", 0.3333, 0.0, 0.3712], ["C", 0.1667, 0.1667, 0.3712], ["C", 0.3333, 0.5, 0.3712], ["C", 0.5, 0.8333, 0.3712], ["C", 0.5, 0.3333, 0.3712], ["C", 0.6667, 0.6667, 0.3712], ["C", 0.8333, 0.0, 0.3712], ["C", 0.6667, 0.1667, 0.3712], ["C", 0.8333, 0.5, 0.3712], ["C", 0.0, 0.8333, 0.3712], ["C", 0.0, 0.3333, 0.3712], ["H", 0.1667, 0.6667, 0.3474], ["H", 0.3333, 0.0, 0.3474], ["H", 0.1667, 0.1667, 0.3474], ["H", 0.3333, 0.5, 0.3474], ["H", 0.5, 0.8333, 0.3474], ["H", 0.5, 0.3333, 0.3474], ["H", 0.6667, 0.6667, 0.3474], ["H", 0.8333, 0.0, 0.3474], ["H", 0.6667, 0.1667, 0.3474], ["H", 0.8333, 0.5, 0.3474], ["H", 0.0, 0.8333, 0.3474], ["H", 0.0, 0.3333, 0.3474], ["Si", 0.0034, 0.4967, 0.9994], ["Si", 0.1638, 0.8281, 0.9991], ["Si", 0.9995, 0.9941, 0.0008], ["Si", 0.1702, 0.3298, 0.0009], ["Si", 0.3363, 0.6658, 0.9993], ["Si", 0.3346, 0.1623, 0.0004], ["Si", 0.496, 0.4896, 1.0], ["Si", 0.6665, 0.826, 0.0003], ["Si", 0.5001, 0.9961, 0.0002], ["Si", 0.6725, 0.3346, 0.0004], ["Si", 0.8343, 0.6626, 0.9983], ["Si", 0.8365, 0.163, 0.9989], ["C", 0.1671, 0.6633, 0.0133], ["C", 0.3318, 0.9938, 0.0136], ["C", 0.1668, 0.1622, 0.0145], ["C", 0.3341, 0.4984, 0.0143], ["C", 0.5021, 0.8307, 0.0142], ["C", 0.5023, 0.3284, 0.0147], ["C", 0.6671, 0.6597, 0.0132], ["C", 0.8333, 0.997, 0.0137], ["C", 0.6692, 0.1638, 0.0133], ["C", 0.8391, 0.5011, 0.0138], ["C", 0.9996, 0.828, 0.0137], ["C", 0.0009, 0.3301, 0.013], ["Si", 0.1664, 0.666, 0.0557], ["Si", 0.3327, 0.9987, 0.0558], ["Si", 0.1667, 0.1659, 0.0561], ["Si", 0.3336, 0.5001, 0.0559], ["Si", 0.5002, 0.8327, 0.0559], ["Si", 0.5004, 0.3325, 0.056], ["Si", 0.6668, 0.6649, 0.0556], ["Si", 0.8329, 0.9999, 0.0559], ["Si", 0.6671, 0.1658, 0.0557], ["Si", 0.8348, 0.5011, 0.0558], ["Si", 0.9998, 0.8318, 0.0558], ["Si", 0.9998, 0.3328, 0.0558], ["C", 0.1667, 0.5, 0.0698], ["C", 0.3333, 0.8333, 0.0698], ["C", 0.1667, 1.0, 0.0698], ["C", 0.3333, 0.3333, 0.0698], ["C", 0.5, 0.6667, 0.0698], ["C", 0.5, 0.1667, 0.0698], ["C", 0.6667, 0.5, 0.0698], ["C", 0.8333, 0.8333, 0.0698], ["C", 0.6667, 1.0, 0.0698], ["C", 0.8333, 0.3333, 0.0698], ["C", 0.0, 0.6667, 0.0698], ["C", 0.0, 0.1667, 0.0698], ["Si", 0.1667, 0.5, 0.1119], ["Si", 0.3333, 0.8333, 0.1119], ["Si", 0.1667, 1.0, 0.1119], ["Si", 0.3333, 0.3333, 0.1119], ["Si", 0.5, 0.6667, 0.1119], ["Si", 0.5, 0.1667, 0.1119], ["Si", 0.6667, 0.5, 0.1119], ["Si", 0.8333, 0.8333, 0.1119], ["Si", 0.6667, 1.0, 0.1119], ["Si", 0.8333, 0.3333, 0.1119], ["Si", 0.0, 0.6667, 0.1119], ["Si", 0.0, 0.1667, 0.1119], ["C", 0.1667, 0.6667, 0.1259], ["C", 0.3333, 0.0, 0.1259], ["C", 0.1667, 0.1667, 0.1259], ["C", 0.3333, 0.5, 0.1259], ["C", 0.5, 0.8333, 0.1259], ["C", 0.5, 0.3333, 0.1259], ["C", 0.6667, 0.6667, 0.1259], ["C", 0.8333, 0.0, 0.1259], ["C", 0.6667, 0.1667, 0.1259], ["C", 0.8333, 0.5, 0.1259], ["C", 0.0, 0.8333, 0.1259], ["C", 0.0, 0.3333, 0.1259], ["Si", 0.1667, 0.6667, 0.1679], ["Si", 0.3333, 0.0, 0.1679], ["Si", 0.1667, 0.1667, 0.1679], ["Si", 0.3333, 0.5, 0.1679], ["Si", 0.5, 0.8333, 0.1679], ["Si", 0.5, 0.3333, 0.1679], ["Si", 0.6667, 0.6667, 0.1679], ["Si", 0.8333, 0.0, 0.1679], ["Si", 0.6667, 0.1667, 0.1679], ["Si", 0.8333, 0.5, 0.1679], ["Si", 0.0, 0.8333, 0.1679], ["Si", 0.0, 0.3333, 0.1679], ["C", 1.0, 0.5, 0.1817], ["C", 0.1667, 0.8333, 0.1817], ["C", 0.0, 0.0, 0.1817], ["C", 0.1667, 0.3333, 0.1817], ["C", 0.3333, 0.6667, 0.1817], ["C", 0.3333, 0.1667, 0.1817], ["C", 0.5, 0.5, 0.1817], ["C", 0.6667, 0.8333, 0.1817], ["C", 0.5, 1.0, 0.1817], ["C", 0.6667, 0.3333, 0.1817], ["C", 0.8333, 0.6667, 0.1817], ["C", 0.8333, 0.1667, 0.1817], ["Si", 1.0, 0.5, 0.2238], ["Si", 0.1667, 0.8333, 0.2238], ["Si", 0.0, 0.0, 0.2238], ["Si", 0.1667, 0.3333, 0.2238], ["Si", 0.3333, 0.6667, 0.2238], ["Si", 0.3333, 0.1667, 0.2238], ["Si", 0.5, 0.5, 0.2238], ["Si", 0.6667, 0.8333, 0.2238], ["Si", 0.5, 1.0, 0.2238], ["Si", 0.6667, 0.3333, 0.2238], ["Si", 0.8333, 0.6667, 0.2238], ["Si", 0.8333, 0.1667, 0.2238], ["C", 0.1667, 0.6667, 0.2378], ["C", 0.3333, 0.0, 0.2378], ["C", 0.1667, 0.1667, 0.2378], ["C", 0.3333, 0.5, 0.2378], ["C", 0.5, 0.8333, 0.2378], ["C", 0.5, 0.3333, 0.2378], ["C", 0.6667, 0.6667, 0.2378], ["C", 0.8333, 0.0, 0.2378], ["C", 0.6667, 0.1667, 0.2378], ["C", 0.8333, 0.5, 0.2378], ["C", 0.0, 0.8333, 0.2378], ["C", 0.0, 0.3333, 0.2378], ["H", 0.1667, 0.6667, 0.2616], ["H", 0.3333, 0.0, 0.2616], ["H", 0.1667, 0.1667, 0.2616], ["H", 0.3333, 0.5, 0.2616], ["H", 0.5, 0.8333, 0.2616], ["H", 0.5, 0.3333, 0.2616], ["H", 0.6667, 0.6667, 0.2616], ["H", 0.8333, 0.0, 0.2616], ["H", 0.6667, 0.1667, 0.2616], ["H", 0.8333, 0.5, 0.2616], ["H", 0.0, 0.8333, 0.2616], ["H", 0.0, 0.3333, 0.2616], ["O", 0.0619, 0.5327, 0.86], ["N", 0.3359, 0.6881, 0.9612], ["N", 0.0152, 0.6178, 0.8025], ["N", 0.7604, 0.2511, 0.8638], ["N", 0.3613, 0.0484, 0.7037], ["N", 0.8729, 0.6846, 0.6491], ["N", 0.5409, 0.3373, 0.8713], ["Al", 0.7898, 0.17, 0.7198], ["Al", 0.8163, 0.9745, 0.9413], ["N", 0.3394, 0.3108, 0.813], ["Al", 0.4859, 0.4831, 0.8797], ["O", 0.9142, 0.9307, 0.9163], ["Al", 0.3454, 0.9171, 0.6753], ["O", 0.2314, 0.0169, 0.8106], ["N", 0.42, 0.6556, 0.7624], ["N", 0.8064, 0.1685, 0.6457], ["Al", 0.3026, 0.2932, 0.7726], ["Si", 0.8107, 0.3247, 0.6586], ["Si", 0.1788, 0.2745, 0.8882], ["Si", 0.2029, 0.8311, 0.8883], ["Al", 0.0575, 0.3968, 0.673], ["Al", 0.9043, 0.1216, 0.7804], ["Al", 0.4297, 0.8471, 0.8411], ["Al", 0.6926, 0.7321, 0.8323], ["N", 0.6476, 0.8272, 0.8003], ["Si", 0.8471, 0.5891, 0.8133], ["O", 0.0968, 0.8444, 0.763], ["Si", 0.6855, 0.1602, 0.8315], ["O", 0.7061, 0.4873, 0.7022], ["O", 0.188, 0.1289, 0.7518], ["N", 0.6797, 0.3568, 0.6468], ["O", 0.0601, 0.6283, 0.6972], ["N", 0.5408, 0.1809, 0.8166], ["N", 0.51, 0.5224, 0.6532], ["Al", 0.9441, 0.596, 0.8787], ["Si", 0.2012, 0.6337, 0.7125], ["Al", 0.3454, 0.4762, 0.8299], ["Si", 0.8336, 0.491, 0.9444], ["Al", 0.6596, 0.1728, 0.9465], ["N", 0.0236, 0.7908, 0.8921], ["N", 0.1913, 0.8222, 0.6475], ["N", 0.8315, 0.6507, 0.9571], ["Si", 0.76, 0.7886, 0.7788], ["N", 0.1574, 0.8204, 0.9587], ["N", 0.6777, 0.6797, 0.7504], ["Al", 0.69, 0.2691, 0.7825], ["Al", 0.4916, 0.1314, 0.7313], ["N", 0.3218, 0.2906, 0.9109], ["Al", 0.0336, 0.6629, 0.6613], ["N", 0.7669, 0.8506, 0.8641], ["N", 0.0037, 0.0089, 0.6489], ["N", 0.9359, 0.1925, 0.7424], ["O", 0.4587, 0.7397, 0.8688], ["Al", 0.9879, 0.8332, 0.9367], ["Si", 0.3917, 0.038, 0.799], ["Al", 0.6858, 0.5173, 0.665], ["N", 0.2471, 0.5702, 0.812], ["N", 0.773, 0.7639, 0.6925], ["N", 0.4811, 0.4705, 0.9622], ["N", 0.3122, 0.9926, 0.9043], ["Si", 0.5054, 0.5791, 0.7426], ["N", 0.5014, 0.0012, 0.9612], ["N", 0.596, 0.187, 0.9102], ["Si", 0.1827, 0.6719, 0.9457], ["Si", 0.0255, 0.3117, 0.9447], ["N", 0.1594, 0.3277, 0.6482], ["Al", 0.4162, 0.1865, 0.8968], ["N", 0.5778, 0.6353, 0.9065], ["N", 0.6822, 0.2449, 0.7412], ["Si", 0.9258, 0.8558, 0.6726], ["Si", 0.3301, 0.3154, 0.9481], ["N", 0.6518, 0.8538, 0.6485], ["Al", 0.6536, 0.0786, 0.8867], ["O", 0.1991, 0.3856, 0.7641], ["Si", 0.241, 0.5533, 0.7731], ["Al", 0.1152, 0.2913, 0.7277], ["Al", 0.9548, 0.928, 0.8782], ["O", 0.4792, 0.5846, 0.7059], ["N", 0.1636, 0.6248, 0.751], ["N", 0.0151, 0.4978, 0.9572], ["N", 0.6619, 0.8153, 0.962], ["O", 0.9753, 0.967, 0.9651], ["O", 0.6707, 0.0223, 0.6974], ["Al", 0.5369, 0.366, 0.8275], ["Al", 0.7923, 0.6592, 0.7236], ["O", 0.2994, 0.1712, 0.6452], ["Si", 0.1349, 0.6278, 0.8288], ["N", 0.6436, 0.9323, 0.9116], ["N", 0.7827, 0.1772, 0.8005], ["O", 0.7065, 0.4344, 0.8009], ["N", 0.7071, 0.3455, 0.9633], ["Al", 0.5988, 0.71, 0.6766], ["N", 0.4159, 0.8857, 0.8002], ["N", 0.2445, 0.7852, 0.8526], ["O", 0.0523, 0.9092, 0.6978], ["N", 0.207, 0.6891, 0.9088], ["O", 0.0483, 0.1124, 0.802], ["N", 0.2052, 0.2256, 0.6969], ["O", 0.8905, 0.9421, 0.7664], ["O", 0.8306, 0.5648, 0.8491], ["N", 0.1925, 0.4684, 0.7029], ["Al", 0.5123, 0.8399, 0.9447], ["N", 0.8699, 0.3318, 0.6938], ["N", 0.8232, 0.4728, 0.9073], ["O", 0.4427, 0.4082, 0.7491], ["N", 0.5037, 0.0018, 0.6486], ["N", 0.8299, 0.7341, 0.8064], ["N", 0.8837, 0.5815, 0.7459], ["O", 0.0513, 0.2878, 0.91], ["Al", 0.2043, 0.06, 0.7144], ["Si", 0.6922, 0.3326, 0.8858], ["Al", 0.6295, 0.6322, 0.9443], ["Al", 0.3358, 0.4336, 0.6831], ["Al", 0.0741, 0.9825, 0.7777], ["Si", 0.6584, 0.0102, 0.6615], ["O", 0.4116, 0.0972, 0.7658], ["N", 0.1725, 0.3235, 0.9624], ["Al", 0.8076, 0.4231, 0.7221], ["Si", 0.4963, 0.8006, 0.7853], ["O", 0.3402, 0.767, 0.6964], ["Si", 0.0397, 0.6723, 0.7641], ["Si", 0.6242, 0.7907, 0.8875], ["O", 0.5902, 0.0009, 0.8507], ["N", 0.3293, 0.1619, 0.9624], ["N", 0.5396, 0.5495, 0.8392], ["N", 0.85, 0.1675, 0.9573], ["Al", 0.2534, 0.6024, 0.8784], ["Al", 0.3295, 0.0016, 0.9451], ["N", 0.1111, 0.1189, 0.8672], ["Al", 0.1819, 0.1434, 0.8286], ["N", 0.9844, 0.4772, 0.6452], ["N", 0.2776, 0.4415, 0.8704], ["Si", 0.1571, 0.1702, 0.6608]]}, "definitions": "The barrier for holes is the channel's valence edge less the insulator's, and that for electrons is the insulator's conduction edge less the channel's. By our own rule, the glass's valence edge passes over one filled level for every 20 anions, which in oxides usually puts it 0.2 to 0.7 eV under the highest, and with nitrogen can put it further. Its conduction edge passes over up to as many empty levels that are spread over fewer than ten atoms.", "run_times": ["r²SCAN and HSE06 on the channel's crystal (8 atoms): 8 s on 16 vCPUs (Intel Xeon).", "melt, quench and vibrations of the glass with PET-MAD, 6 runs (131 atoms): 1,250 to 4,583 s each on 4 vCPUs (AMD EPYC, Intel Xeon).", "r²SCAN relaxation of the glass in the DFT code, 6 runs (131 atoms): 103 to 404 s each on 16 vCPUs (AMD EPYC, Intel Xeon).", "levels of the glass in the DFT code, once with HSE06 and twice with dielectric-dependent PBE0, 6 runs (131 atoms): 139 to 274 s each on 16 vCPUs (AMD EPYC).", "melt and quench of the insulator on the channel with PET-MAD, 10 runs (301 atoms): 587 to 1,867 s each on 16 vCPUs (AMD EPYC, Intel Xeon).", "r²SCAN relaxation of the stack in the DFT code, 10 runs (397 atoms): 137 to 647 s each on 16 vCPUs (Intel Xeon)."]}